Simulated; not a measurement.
{"property": "XPS core-level shifts at a defect", "host": "Hf₀.₅Zr₀.₅O₂ in hafnia's polar orthorhombic form, with Hf and Zr in alternate (001) planes", "formula": "HfZrO4", "space_group": "Pc", "defect": "Al on a site of Zr next to a vacancy of O", "symbol": "Al_Zr–v_O(-1)", "charge": -1, "series": ["Core-level shifts of Al in Hf₀.₅Zr₀.₅O₂ in hafnia's polar orthorhombic form, with Hf and Zr in alternate (001) planes", "Core-level shifts of the host's atoms around a guest on a site of Zr next to a vacancy of O in Hf₀.₅Zr₀.₅O₂ in hafnia's polar orthorhombic form, with Hf and Zr in alternate (001) planes"], "method": "Every value is calculated by DFT, and not measured, in the plane-wave PAW program VASP 6.6.1. The cell has 144 sites, on a lattice from r²SCAN in our DFT code, with one mean-value k-point, a cutoff of 410 eV and the PAW files Al_GW, Hf_sv_GW, O and Zr_sv. The start is the lowest state of this charge in an earlier search of many sites, shapes and spins, in r²SCAN and HSE06. Its relaxation is in the meta-GGA r²SCAN, as a closed shell. That state's bonds, charges and core levels are used to choose at most three atoms, within 5.5 Å of the defect. On that structure, r²SCAN, the screened hybrid HSE06 and the GGA PBEsol give each one's binding energy as the difference of two total energies (ΔSCF), without and with a whole core hole. Its electron leaves the cell, the valence electrons relax, and the atoms and the other core electrons are held. The hole has no spin, and there is no spin–orbit coupling. Such an energy holds a constant of the PAW file, so only its shift is given, from a reference in the same supercell. Our own code aligns each cell with the perfect one by its far atoms' core levels, and takes out the potential of a charged defect's images, as Kumagai and Oba's point charges (Phys. Rev. B 89, 195205) in the crystal's calculated static permittivity. Bader charges are from critic2, with the smooth valence density summed in the whole density's basins, so they can differ from all-electron ones. The warm-ups start from neutral atoms' density, which in a charged cell draws a harmless warning from VASP's mixer (BRMIX).", "definitions": "A positive shift is to a higher binding energy. It's that between two peaks of one sample, with one Fermi level, in the limit of few defects. A defect that moves the Fermi level also moves all the peaks together, which isn't counted. A charged defect's own potential is counted, with no screening by free carriers or by a nearby defect of the other sign. The initial-state part is from the Kohn–Sham core level in the ground state, and the screening part is the rest, which is negative where the electrons screen the hole better than at the reference. The final state is the one that an SCF with a closed shell reached, and there are no satellites, widths or intensities. Few atoms lie beside a dilute defect, so a shift doesn't show that its peak could be seen. A small v is a vacancy.", "lab_check": "This method missed its lab check, whose mark was a mean miss of 25%. On 36 shifts of a host's atom with one or two known bonds changed, r²SCAN's mean miss was 0.63 eV, or 56% of the measured shifts' mean size (59% in HSE06 and 52% in PBEsol). Of the 34 that were measured at 0.3 eV or more, it gave 33 the right sign and 1 almost no shift, but it gave the smaller shift of Si–H in silicon the wrong sign. All are lines of O, C, Si, Ge or As, so no metal's line was checked, and none was measured at a lone defect in a bulk crystal. They are of the same bond at a surface, at an interface or in a film, where its strain, screening and charge differ. Our shift was too large in 13 of the 14 where our defect was charged (mostly O–H), and too small in 15 of the 22 where it was neutral. On 6 shifts between two forms of a guest, mostly in heavily doped or implanted samples, r²SCAN's mean miss was 2.55 eV (89%), with every sign right. Most of that miss is from two shifts in SiO₂ between forms of opposite charge, which it made about 2.5 times too large.", "known_error": "In our tests in r²SCAN, a cell about twice as large moved 35 shifts at 16 charged defects by a mean 0.02 eV (1.5% of their mean size) and at most 0.08, and 12 shifts at 6 neutral ones by a mean 0.04 eV (6%) and at most 0.15, at a deep defect in silicon. A cutoff of 600 eV with harder PAW files for the light elements moved 20 shifts by a mean 0.01 eV (0.7%). Like atoms' core levels in the perfect cells differ by up to 0.04 eV, and mostly by under 0.01, so a shift of under 0.1 eV means little. Searching 61 defects again, with three times the random moves, found a lower state at 7 of their 183 stable charges (4%).", "notes": ["Any electrons in the empty site are counted in its neighbours' Bader charges, and can be shared out unevenly among like atoms, so only their sum is reliable.", "In our tests on a few gas molecules, the frozen core of this PAW file for Al put two Al 2p shifts a mean 0.15 eV (12%) off all-electron ΔSCF's in PySCF."], "lines": [{"line": "Al 2p", "atom": "Al1", "which": "the defect's own Al", "neighbours_in_r²SCAN": "6 O at 1.90 to 2.13 Å", "Bader_charge_in_r²SCAN_e": 2.52, "against": "the line of Al_Hf(-1) in the same crystal", "shift_eV": {"r²SCAN": -0.24, "HSE06": -0.26, "PBEsol": -0.23}, "agreement_between_methods": "The three methods agree on the sign. They span 0.03 eV, or 12% of their mean size.", "parts_in_r²SCAN_eV": {"initial_state": -0.27, "screening": 0.03}, "alignment_and_images_included_in_r²SCAN_eV": -0.05, "reference_sites_in_r²SCAN": [{"neighbours": "6 O at 1.89 to 2.12 Å", "Bader_charge_e": 2.52}], "shift_in_r²SCAN_in_a_cell_of_312_sites_eV": -0.24}, {"line": "O 1s", "atom": "O4", "which": "the O whose bonds the defect changes most, or one of several such, which is on or near a site of its own, 1.9 Å from the nearest part of the defect", "neighbours_in_r²SCAN": "1 Al at 1.94 Å, 2 Hf at 2.05 to 2.24 Å and 1 Zr at 2.59 Å", "Bader_charge_in_r²SCAN_e": -1.44, "against": "the line of O on the same kind of site in the perfect crystal", "shift_eV": {"r²SCAN": -0.52, "HSE06": -0.58, "PBEsol": -0.51}, "shift_from_the_mean_line_of_all_its_sites_eV": {"r²SCAN": -0.31, "HSE06": -0.35, "PBEsol": -0.29}, "agreement_between_methods": "The three methods agree on the sign. They span 0.07 eV, or 13% of their mean size.", "parts_in_r²SCAN_eV": {"initial_state": -0.56, "screening": 0.04}, "alignment_and_images_included_in_r²SCAN_eV": -0.27, "reference_sites_in_r²SCAN": [{"is_this_atom's": true, "share": 0.25, "neighbours": "2 Hf at 2.12 to 2.24 Å and 2 Zr at 2.15 to 2.26 Å", "Bader_charge_e": -1.34, "shift_from_the_mean_eV": 0.21}, {"share": 0.25, "neighbours": "2 Hf at 2.13 to 2.25 Å and 2 Zr at 2.13 to 2.26 Å", "Bader_charge_e": -1.34, "shift_from_the_mean_eV": 0.23}, {"share": 0.25, "neighbours": "2 Hf at 2.04 to 2.13 Å and 1 Zr at 2.17 Å", "Bader_charge_e": -1.32, "shift_from_the_mean_eV": -0.22}, {"share": 0.25, "neighbours": "2 Zr at 2.04 to 2.16 Å and 1 Hf at 2.13 Å", "Bader_charge_e": -1.32, "shift_from_the_mean_eV": -0.22}], "shift_in_r²SCAN_in_a_cell_of_312_sites_eV": -0.49}, {"line": "Zr 3d", "atom": "Zr8", "which": "the Zr whose bonds the defect changes most, or one of several such, which is on or near a site of its own, 2.1 Å from the nearest part of the defect", "neighbours_in_r²SCAN": "6 O at 2.06 to 2.27 Å", "Bader_charge_in_r²SCAN_e": 2.09, "against": "the line of Zr in the perfect crystal", "shift_eV": {"r²SCAN": -1.56, "HSE06": -1.75, "PBEsol": -1.36}, "agreement_between_methods": "The three methods agree on the sign. They span 0.39 eV, or 25% of their mean size.", "parts_in_r²SCAN_eV": {"initial_state": -0.98, "screening": -0.58}, "alignment_and_images_included_in_r²SCAN_eV": -0.27, "reference_sites_in_r²SCAN": [{"neighbours": "7 O at 2.04 to 2.26 Å", "Bader_charge_e": 2.67}], "shift_in_r²SCAN_in_a_cell_of_312_sites_eV": -1.58}], "structure_in_r²SCAN": {"shape": "One Al lies on a 7-fold site of Zr, with 6 O at 1.90 to 2.13 Å. A 4-fold site of O is empty, 2.51 Å from the Al. The empty site of O is of kind 1 of 4, which has 2 Hf at 2.12 to 2.24 Å and 2 Zr at 2.15 to 2.26 Å in the perfect crystal.", "largest_force_eV_per_Å": 0.03, "triplet_above_the_closed_shell_at_this_structure_and_k_point_eV": 1.08, "nearest_and_most_shifted_atoms": {"columns": "atom, x, y and z (Å from the defect's middle), Bader charge (e), and initial-state shift (eV; Al 2p, Hf 4f, O 1s and Zr 3d) from its own site in the perfect crystal, or for one of the defect's own atoms from its reference", "rows": ["Al1 -0.869 0.562 0.708 +2.52 -0.27", "O2 0.119 1.943 -0.138 -1.44 -0.42", "O3 -1.283 1.453 2.344 -1.41 -0.31", "O4 -1.454 -0.690 -0.656 -1.44 -0.56", "O5 -2.469 1.442 -0.094 -1.38 -0.35", "O6 0.579 -0.468 1.615 -1.44 -0.40", "Hf7 2.236 0.357 -1.960 +2.32 -0.41", "Zr8 1.941 -1.885 0.473 +2.09 -0.98", "O9 -1.986 -0.878 1.819 -1.38 -0.26", "Hf10 -0.339 -1.893 -1.893 +2.41 -0.65", "O11 0.673 -0.526 -3.150 -1.36 +0.03", "O12 0.165 -2.908 -0.155 -1.33 -0.09", "O13 3.549 -0.934 -0.712 -1.34 -0.10", "O14 2.747 1.357 -0.142 -1.32 -0.10", "Hf15 -3.026 0.432 3.092 +2.65 -0.15", "O16 1.356 2.133 2.441 -1.31 -0.12"]}, "references": {"Al_Hf(-1)": "One Al lies on a 7-fold site of Hf, with 6 O at 1.89 to 2.12 Å."}, "primitive_cell_Å": ["0.0000 5.0511 0.0000", "-0.0077 0.0000 5.0781", "5.2654 0.0000 -0.0080"], "supercell_matrix": [[-2, 1, -1], [1, -2, -1], [-1, -2, 1]], "nearest_image_Å": 12.5}, "run_times": ["r²SCAN relaxation in VASP, with core levels and a triplet's single point, 2 runs (143 to 144 atoms): 996 to 1,270 s each on 16 vCPUs (AMD EPYC).", "r²SCAN relaxation of the perfect cell in VASP, with core levels (144 atoms): 748 s on 16 vCPUs (AMD EPYC).", "r²SCAN single point in VASP, and its Bader charges in critic2, 3 runs (143 to 144 atoms): 205 to 247 s each on 16 vCPUs (AMD EPYC, Intel Xeon).", "r²SCAN single points without a core hole and with each, in VASP, from a semilocal warm-up, 4 runs (143 to 144 atoms): 366 to 1,071 s each on 16 vCPUs (AMD EPYC, Intel Xeon).", "HSE06 single point without a core hole, in VASP, from a semilocal warm-up, 3 runs (143 to 144 atoms): 1,276 to 1,790 s each on 16 vCPUs (AMD EPYC).", "HSE06 single point with a core hole, in VASP, from a semilocal warm-up, 9 runs (143 to 144 atoms): 953 to 1,875 s each on 16 vCPUs (AMD EPYC, Intel Xeon).", "PBEsol single points without a core hole and with each, in VASP, from a semilocal warm-up, 4 runs (143 to 144 atoms): 247 to 639 s each on 16 vCPUs (AMD EPYC).", "PBEsol single point without a core hole, in VASP, from a semilocal warm-up (144 atoms): 122 s on 16 vCPUs (AMD EPYC).", "r²SCAN relaxation in VASP, with core levels and a triplet's single point, 2 runs (311 to 312 atoms): 3,284 to 4,497 s each on 32 vCPUs (Intel Xeon).", "r²SCAN relaxation of the perfect cell in VASP, with core levels (312 atoms): 1,100 s on 32 vCPUs (Intel Xeon).", "r²SCAN single points without a core hole and with each, in VASP, from a semilocal warm-up, 4 runs (311 to 312 atoms): 1,528 to 2,851 s each on 32 vCPUs (AMD EPYC, Intel Xeon)."]}